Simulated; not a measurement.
{"formula": "Ba3Si2B6O16", "space_group": "P-1", "property": "core-level shift in X-ray photoemission", "of": {"line": "Ba 3d", "reference": "barium, in space group 229"}, "method": {"name": "r²SCAN without spin–orbit coupling, with a core electron taken out of one atom in a supercell of 54 atoms, and the valence electrons relaxed (ΔSCF). Our own script subtracts the reference crystal's result", "program": "VASP 6.6.1, with our DFT code and pydefect 0.10.1 for a charged supercell's images", "known_error": "In our tests on 16 lines of oxides with a gap, 11 shifts were 0.4 to 1.5 eV above the measured ones, by 1.1 on average, and the others, which were Ti's and those of the narrow-gap Bi₂O₂Se, were up to 0.8 below them."}, "notes": ["The hole leaves the supercell charged. The screening part includes a correction of +0.84 eV for its periodic images, with the electrons' permittivity of 2.8 to 2.9 that our DFT code gives in r²SCAN.", "Counted from the valence band's top, as the known error's measurements of such crystals are too, a shift tells as much of that top as of the atom's charge. Counted from the Fermi level, as most spectra are, the line would lie higher by up to that top's real distance from the conduction band. The top is r²SCAN's, whose error differs between kinds of state, so a small shift between two crystals with unlike tops may be the functional's.", "The sites of Ba are numbered as the structure lists them, and a value without a site is the mean over its atoms.", "A positive shift is a higher binding energy than the reference's. The initial-state part is from the level's depth in the ground state, and the screening part is positive where the hole is screened less well than in the reference. Satellites, vibrations and surfaces are left out.", "The level's depth is from the crystal's own cell, and the screening part from two runs of the supercell with the same settings, with the hole and without. There the hole's atom is a species of its own, and the others may have softer PAW files.", "The reference was calculated at its measured structure.", "The remaining notes are on the crystal's structure and ground state.", "The gap in r²SCAN is typically 20 to 30% too narrow, by our tests."], "values": {"binding_energy_from_the_valence_band_top_eV": 778.19, "binding_energy_shift_eV": -2.31, "initial_state_part_eV": -4.71, "screening_part_eV": 2.41, "binding_energy_from_the_valence_band_top_by_site_eV": {"Ba1": 777.97, "Ba2": 778.3}, "binding_energy_shift_by_site_eV": {"Ba1": -2.53, "Ba2": -2.2}, "initial_state_part_by_site_eV": {"Ba1": -4.88, "Ba2": -4.63}, "screening_part_by_site_eV": {"Ba1": 2.35, "Ba2": 2.43}, "counted_from": "the valence band's top", "reference_counted_from": "the Fermi level"}, "structure": {"cell": {"a": 5.032, "b": 7.572, "c": 8.547, "alpha": 77.17, "beta": 77.73, "gamma": 87.36}, "sites": [["Ba", "1a", 0, 0, 0], ["Ba", "2i", 0.1211, 0.5798, 0.7341], ["Si", "2i", 0.2589, 0.1738, 0.5595], ["B", "2i", 0.3167, 0.7597, 0.296], ["B", "2i", 0.469, 0.3047, 0.9755], ["B", "2i", 0.4787, 0.0916, 0.253], ["O", "2i", 0.0287, 0.7267, 0.3888], ["O", "2i", 0.2003, 0.3242, 0.9943], ["O", "2i", 0.2786, 0.972, 0.6724], ["O", "2i", 0.2847, 0.1783, 0.3665], ["O", "2i", 0.3551, 0.6391, 0.1784], ["O", "2i", 0.3655, 0.9451, 0.2048], ["O", "2i", 0.4041, 0.7715, 0.8954], ["O", "2i", 0.4987, 0.7057, 0.4147]], "relaxed_in": "r²SCAN", "starting_structure": "a measured one from the Crystallography Open Database"}, "ground_state": {"method": "r²SCAN", "program": "our DFT code", "energy_above_hull_meV_per_atom": 0, "magnetic_order": "none"}, "run_times": {"this_property": ["Our DFT code, r²SCAN DFPT permittivity and Born charges with their ground state (27 atoms, 36 k-points, further k-points of its own for the field's response): 19 s on 16 vCPUs (AMD EPYC).", "pydefect, image-charge correction: 1 s on 4 vCPUs (Intel Xeon).", "Its runs, timed or not, include those on its reference."]}}